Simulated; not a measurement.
{"formula": "Mg8IrCu2", "space_group": "C2/m", "property": "orbital make-up of the electronic states", "method": {"name": "r²SCAN, with Löwdin's projections of the states", "program": "our DFT code", "known_error": "In our tests on 61 crystals, our DFT code and VASP agreed within 0.05 eV on a centre and 1 point on a share nine times in ten, but another choice of orbitals often changes a share by 10 to 60% of itself, and typically moves a centre by 0.1 eV, or by 0.3 for an early metal's d and 0.7 for a metal's p."}, "notes": ["Our DFT code projects the states on free atoms' orbitals, made orthogonal by Löwdin's method, and our own script averages over energy, so counts and shares are approximate.", "A shell's centre is the mean energy of the middle 80% of its filled states, over all its element's atoms, and its marks are the means around their 10% and 90% points. Its count includes its share of the bonds, so a formally empty shell has one too.", "Energies are from the Fermi level, and states are counted down to −12 eV. A shell may have gaps between its marks, so its centre is a mean and needn't be a level. Weight in a distant band can pull a mark far out, and the centre too.", "Densities of states are of both spins, and are converged to about 5%, except beside narrow peaks and in dips. Those at the Fermi level are averaged over about 0.1 eV, so beside a steep edge they take in its tail.", "These states are calculated without spin–orbit coupling, which would split Ir 5d."], "caution": "Some of these results are doubtful; see the notes after them.", "structure": {"cell": {"a": 14.772, "b": 4.482, "c": 6.517, "beta": 112.38}, "sites": [["Mg", "4i", 0.1063, 0, 0.4391], ["Mg", "4i", 0.1667, 0, 0.9309], ["Mg", "4i", 0.3227, 0, 0.7523], ["Mg", "4i", 0.4742, 0, 0.2201], ["Ir", "2a", 0, 0, 0], ["Cu", "4i", 0.3126, 0, 0.3271]], "relaxed_in": "r²SCAN", "starting_structure": "a calculated one from the Alexandria database"}, "values": {"filled_shells": {"Ir 5d": {"electrons_per_atom": 8.8, "centre_eV": -2.25, "lower_mark_eV": -3.3, "upper_mark_eV": -1.2}, "Cu 3d": {"electrons_per_atom": 9.9, "centre_eV": -3.19, "lower_mark_eV": -3.6, "upper_mark_eV": -2.8}}, "states_at_the_fermi_level_per_eV_per_atom": 0.34, "mean_states_per_eV_per_atom_in_ranges_from_the_fermi_level": {"−1.5 to 0 eV": 0.37, "−0.3 to 0 eV": 0.36, "0 to 0.3 eV": 0.35, "0 to 1.5 eV": 0.32}, "shares_at_the_fermi_level_percent": {"Ir 5d": 12, "Cu 3d": 2, "the rest": 86}, "states_at_the_fermi_level_per_eV_per_atom_of_its_element": {"Ir 5d": 0.44, "Cu 3d": 0.042}}, "ground_state": {"method": "r²SCAN", "program": "our DFT code", "energy_above_hull_meV_per_atom": 71, "magnetic_order": "none"}, "notes_on_the_results": {"notes": ["Within 1.5 eV of the Fermi level the density of states, per eV and atom and averaged over about 0.1 eV, is highest (0.45) at −1.10 eV. Within 1.5 eV of the Fermi level it is lowest (0.26) at the upper end of that range.", "The rest of the states lies in shells that aren't named, such as most elements' outer s, or in no orbital, as between the atoms. At the Fermi level it is so large that the named shells are a poor description. Most metals' empty p shells aren't projected on, so their neighbours' counts and shares take in part of that weight."]}, "run_times": {"this_property": ["Our DFT code, r²SCAN single point with density of states (11 atoms, 384 k-points, 2,816-point k-mesh for the density of states): 66 s on 16 vCPUs (AMD EPYC)."]}}